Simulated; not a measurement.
{"material": "amorphous SiO₂/largely crystalline HfO₂ with an oxide layer of 75% Ca and 25% Mg", "family": "dipole layers between amorphous silica and largely crystalline hafnia", "design": {"dopant": "Ca", "codopant": "Mg", "share": 25}, "added_cations_1e14_per_cm2": {"Ca": 5.44, "Mg": 1.81}, "method": "Learned potentials made this structure. NEP89 quenched the two films, and PET-MAD relaxed them, and then, with every mass set to 25 u, melted the middle of the stack at 5000 K, held it at 3200 K for 4.5 ps, cooled it to 1400 K in 9 ps and then to 100 K, and relaxed it. r²SCAN at 500 eV (PAW, Γ point, dipole correction) then relaxed it for up to 12 steps, towards 0.12 eV/Å. Atoms tagged 0 stayed where the potentials put them, and those tagged 2 moved as one body. The undoped stacks' and crystalline oxides' values were calculated beforehand in the DFT code, with the same PAW files. A threshold shift is the vacuum step of a blank, which is the same stack with a layer of HfO₂, less this stack's.", "check_against_measurements": "This method missed its check: for six elements, differences between mean shifts were 0.32 V off, where 0.25 was allowed and predicting no change gives 0.44. That supports a large change's direction, and not its size. The other quantities are unchecked. No measured shift was compared for Ca.", "limits": "There is no silicon channel, gate metal or fixed charge, and the layer was put at the interface by hand. The potentials have no explicit long-range electrostatics. PET-MAD's energies favour large dipoles more than r²SCAN's do, so it probably exaggerates differences between layers. The slab's free faces can set its gap. The melt's height is fixed by an assumed volume for each oxide, which the added thickness mostly repeats.", "note": "This is one small glass. Its step scatters from glass to glass by 0.6 to 1.2 V, depending on the layer, so only the mean of many is a prediction. A state's shares are as the DFT code divides it among the atoms, and another division would give other shares.", "zero_of_the_shifts": "The blank only adds HfO₂ to HfO₂, which should shift nothing, yet its vacuum step lies 0.26 ± 0.05 V from that of the stack with no layer, for an unknown cause. So the zero of these shifts is unsure by about that much, and those from the blank were mostly more negative than the measured ones.", "threshold_shift_of_all_cells_V": {"mean": -0.756, "standard_error": 0.079, "cells": 127, "mean_from_the_stack_with_no_layer": -0.495}, "r2SCAN": {"vacuum_step_hafnia_less_silica_eV": -1.531, "slab_gap_eV": 3.652, "highest_filled_state_shares": {"Si": 0.04, "O": 0.94, "Hf": 0.0, "Ca": 0.0, "Mg": 0.02}, "lowest_empty_state_shares": {"Si": 0.01, "O": 0.52, "Hf": 0.25, "Ca": 0.2, "Mg": 0.02}, "threshold_shift_V": -0.49, "largest_force_left_eV_per_angstrom": 0.121, "dopants": {"Ca": {"effective_coordination_number": 4.63, "oxygen_bond_angstrom": 2.348, "share_of_its_oxygens_on_Si": 0.71, "share_of_its_oxygens_on_Hf": 0.38}, "Mg": {"effective_coordination_number": 3.67, "oxygen_bond_angstrom": 1.988, "share_of_its_oxygens_on_Si": 0.75, "share_of_its_oxygens_on_Hf": 0.25}}, "Si_O_Si_bridges": 41, "oxygens_on_one_Si": 14, "O_O_bonds": 0}, "structure_from_the_learned_potentials": {"cell_angstrom": [10.5, 10.5, 28.0], "elements": "Si O O Si O O Si O O O O O O O O O O O Si Si O Si O O O O Si Si O O Si O O Si Si O Si O Si Si O O O O Si Si O O O O O O O Si Si O O O Si Si Si O O Si O O O Si O O O Si O Hf Hf O Hf O O O Hf O O Hf O O O O O O Hf Hf Hf O O O O Hf O Hf Hf O O Hf Hf O O Hf O Hf Hf O Hf O Hf O Hf O O O O O Hf O O Hf O O O Hf O O O O O O O O O O O Hf O Hf Ca Ca O O O Ca Mg O O O Ca O Mg O Ca Ca", "tags": "1101100101110010011011110110010001000101000001111001001000110110100010101112221221122122211212112222111212211222211211112211221211212112212211121111111111111111", "positions_angstrom": [[3.053, 9.676, 10.975], [3.353, 6.578, 9.84], [6.627, 9.704, 5.374], [9.556, 0.844, 11.008], [2.783, 6.604, 15.513], [6.718, 4.893, 7.568], [4.509, 2.993, 8.281], [5.877, 2.956, 9.188], [7.6, 8.615, 7.666], [2.246, 2.538, 13.378], [5.668, 6.324, 11.241], [0.199, 7.488, 10.304], [5.556, 5.339, 5.231], [1.045, 4.351, 5.892], [8.274, 1.826, 11.166], [8.348, 3.036, 8.232], [1.243, 9.675, 5.505], [7.586, 4.77, 10.142], [3.383, 7.213, 14.054], [0.204, 8.68, 6.282], [3.91, 8.391, 11.528], [8.766, 9.914, 13.562], [2.628, 0.295, 12.066], [1.833, 9.388, 10.016], [4.457, 6.346, 7.351], [9.782, 0.255, 12.542], [4.63, 7.344, 10.508], [7.862, 9.688, 6.451], [9.864, 2.401, 6.195], [0.779, 4.497, 10.568], [4.021, 10.445, 8.391], [7.293, 3.114, 5.783], [2.915, 6.08, 5.258], [1.183, 3.089, 9.899], [3.371, 5.82, 8.413], [4.822, 3.277, 6.702], [7.117, 3.914, 8.812], [9.82, 10.105, 9.998], [1.555, 5.878, 6.147], [7.263, 6.226, 10.914], [3.652, 4.265, 8.831], [3.831, 10.454, 5.27], [1.917, 5.953, 7.729], [3.85, 1.557, 8.48], [6.113, 4.17, 6.23], [2.984, 1.942, 12.048], [7.026, 10.0, 9.916], [10.41, 5.787, 13.114], [7.178, 10.093, 13.342], [1.891, 1.73, 6.124], [5.171, 9.845, 7.409], [2.589, 2.576, 10.598], [8.015, 0.734, 6.94], [0.844, 2.901, 6.628], [9.125, 6.731, 13.46], [9.223, 9.119, 5.773], [2.683, 10.059, 7.555], [0.941, 3.118, 8.242], [0.336, 8.874, 9.55], [6.994, 8.622, 9.194], [2.395, 0.167, 6.069], [2.683, 6.257, 12.92], [9.28, 8.344, 13.297], [8.362, 2.306, 6.761], [4.21, 10.252, 9.979], [4.749, 7.971, 5.352], [0.517, 7.113, 5.89], [4.431, 6.442, 5.736], [5.453, 7.985, 9.286], [0.293, 8.938, 7.889], [0.151, 2.021, 10.606], [5.069, 9.499, 5.81], [10.258, 7.298, 19.139], [6.488, 1.866, 18.605], [9.052, 0.39, 17.007], [3.671, 9.009, 20.95], [4.788, 7.261, 21.238], [6.153, 0.258, 22.711], [3.067, 8.771, 14.029], [3.669, 5.515, 20.95], [4.786, 0.26, 21.236], [10.181, 5.486, 17.098], [7.682, 3.687, 19.039], [7.452, 9.004, 22.339], [3.671, 2.012, 20.948], [2.157, 7.475, 18.457], [8.921, 5.507, 20.95], [6.197, 2.004, 20.752], [8.596, 0.254, 22.761], [8.02, 6.039, 12.345], [8.65, 7.212, 16.954], [2.203, 9.008, 22.343], [0.931, 5.721, 18.652], [3.347, 3.762, 22.762], [5.137, 5.565, 17.077], [5.124, 1.942, 17.18], [8.596, 3.752, 22.76], [4.786, 3.763, 21.236], [8.601, 7.256, 22.767], [7.448, 2.003, 22.337], [3.601, 0.338, 17.371], [7.094, 8.475, 16.579], [2.273, 0.222, 19.043], [2.2, 2.01, 22.338], [3.682, 7.006, 17.292], [0.904, 3.76, 22.712], [8.923, 9.004, 20.949], [0.928, 9.113, 18.503], [5.085, 3.774, 19.058], [10.04, 7.256, 21.242], [10.036, 3.755, 21.237], [0.952, 8.999, 20.759], [7.451, 5.505, 22.339], [10.174, 0.308, 18.979], [6.234, 8.877, 18.452], [3.352, 7.262, 22.769], [1.071, 1.833, 18.674], [7.553, 7.198, 18.705], [7.826, 2.138, 16.978], [5.067, 0.198, 19.049], [6.199, 9.002, 20.755], [6.159, 7.256, 22.712], [4.033, 3.701, 17.222], [2.649, 5.077, 17.822], [6.154, 3.759, 22.71], [2.2, 5.511, 22.342], [2.579, 2.294, 17.452], [0.947, 2.004, 20.754], [7.652, 5.197, 16.983], [9.008, 3.732, 17.551], [6.198, 5.506, 20.754], [1.792, 9.894, 16.794], [0.949, 5.504, 20.756], [0.031, 3.757, 19.066], [10.306, 2.056, 17.062], [3.347, 0.262, 22.761], [8.92, 2.003, 20.946], [4.534, 8.914, 17.135], [0.909, 7.255, 22.717], [0.905, 0.26, 22.712], [7.512, 0.048, 18.358], [6.449, 5.45, 18.682], [5.005, 7.177, 19.071], [10.037, 0.254, 21.237], [6.31, 0.807, 11.433], [1.935, 4.717, 14.344], [4.564, 1.996, 12.419], [9.8, 8.893, 17.177], [5.008, 7.091, 14.269], [6.218, 5.484, 15.052], [1.208, 6.271, 11.44], [8.459, 6.515, 14.924], [7.799, 7.412, 10.004], [9.218, 10.468, 15.044], [5.421, 9.292, 14.786], [4.176, 3.898, 15.239], [4.096, 2.204, 14.357], [3.841, 0.578, 15.342], [1.764, 10.377, 14.534], [9.335, 3.892, 11.549]]}, "structure_after_r2SCAN": {"cell_angstrom": [10.5, 10.5, 28.0], "elements": "Si O O Si O O Si O O O O O O O O O O O Si Si O Si O O O O Si Si O O Si O O Si Si O Si O Si Si O O O O Si Si O O O O O O O Si Si O O O Si Si Si O O Si O O O Si O O O Si O Hf Hf O Hf O O O Hf O O Hf O O O O O O Hf Hf Hf O O O O Hf O Hf Hf O O Hf Hf O O Hf O Hf Hf O Hf O Hf O Hf O O O O O Hf O O Hf O O O Hf O O O O O O O O O O O Hf O Hf Ca Ca O O O Ca Mg O O O Ca O Mg O Ca Ca", "tags": "1101100101110010011011110110010001000101000001111001001000110110100010101112221221122122211212112222111212211222211211112211221211212112212211121111111111111111", "positions_angstrom": [[2.988, 9.568, 11.021], [3.33, 6.616, 9.811], [6.627, 9.704, 5.374], [9.485, 0.851, 10.878], [2.267, 6.661, 15.143], [6.718, 4.893, 7.568], [4.509, 2.993, 8.281], [5.875, 2.958, 9.195], [7.6, 8.615, 7.666], [2.074, 2.44, 13.255], [5.62, 6.255, 11.179], [-0.005, 7.426, 10.2], [5.556, 5.339, 5.231], [1.045, 4.351, 5.892], [8.212, 1.84, 11.056], [8.348, 3.036, 8.232], [1.243, 9.675, 5.505], [7.589, 4.777, 10.103], [2.896, 7.224, 13.683], [0.204, 8.68, 6.282], [4.028, 8.388, 11.546], [8.63, 9.855, 13.295], [2.572, 0.307, 11.966], [1.777, 9.191, 10.084], [4.457, 6.346, 7.351], [9.72, 0.223, 12.387], [4.626, 7.334, 10.472], [7.862, 9.688, 6.451], [9.864, 2.401, 6.195], [0.678, 4.487, 10.53], [4.021, 10.445, 8.391], [7.293, 3.114, 5.783], [2.915, 6.08, 5.258], [1.126, 3.096, 9.872], [3.371, 5.82, 8.413], [4.822, 3.277, 6.702], [7.117, 3.914, 8.812], [9.786, 10.113, 9.882], [1.555, 5.878, 6.147], [7.213, 6.21, 10.849], [3.652, 4.265, 8.831], [3.831, 10.454, 5.27], [1.917, 5.953, 7.729], [3.85, 1.557, 8.48], [6.113, 4.17, 6.23], [2.907, 1.934, 11.955], [6.979, 10.04, 9.83], [10.279, 5.75, 13.031], [7.056, 10.073, 13.045], [1.891, 1.73, 6.124], [5.171, 9.845, 7.409], [2.541, 2.602, 10.526], [8.015, 0.734, 6.94], [0.844, 2.901, 6.628], [9.007, 6.716, 13.318], [9.223, 9.119, 5.773], [2.683, 10.059, 7.555], [0.941, 3.118, 8.242], [0.265, 8.828, 9.529], [6.965, 8.635, 9.169], [2.395, 0.167, 6.069], [2.59, 6.032, 12.616], [9.134, 8.303, 13.02], [8.362, 2.306, 6.761], [4.107, 10.191, 9.967], [4.749, 7.971, 5.352], [0.517, 7.113, 5.89], [4.431, 6.442, 5.736], [5.444, 7.967, 9.247], [0.293, 8.938, 7.889], [0.106, 2.01, 10.552], [5.069, 9.499, 5.81], [9.887, 7.156, 18.637], [6.135, 1.798, 18.156], [8.686, 0.229, 16.702], [3.331, 8.897, 20.489], [4.448, 7.149, 20.778], [5.813, 0.146, 22.25], [2.126, 8.545, 13.229], [3.329, 5.402, 20.49], [4.446, 0.148, 20.775], [9.834, 5.366, 16.681], [7.343, 3.585, 18.609], [7.112, 8.891, 21.879], [3.331, 1.9, 20.488], [1.86, 7.322, 18.094], [8.581, 5.395, 20.49], [5.857, 1.892, 20.292], [8.256, 0.142, 22.301], [7.901, 5.955, 12.29], [8.476, 7.144, 16.714], [1.863, 8.896, 21.883], [0.619, 5.585, 18.201], [3.007, 3.649, 22.302], [4.771, 5.548, 16.653], [4.809, 1.861, 16.647], [8.256, 3.64, 22.3], [4.446, 3.65, 20.776], [8.261, 7.143, 22.307], [7.108, 1.891, 21.876], [3.313, 0.214, 16.93], [6.982, 8.638, 16.292], [1.95, 0.137, 18.58], [1.86, 1.898, 21.878], [3.347, 7.003, 16.809], [0.564, 3.648, 22.252], [8.583, 8.891, 20.489], [0.693, 9.0, 18.067], [4.747, 3.666, 18.596], [9.7, 7.143, 20.781], [9.696, 3.643, 20.776], [0.612, 8.886, 20.298], [7.111, 5.392, 21.879], [9.882, 0.189, 18.546], [5.943, 8.817, 18.086], [3.012, 7.15, 22.309], [0.745, 1.746, 18.207], [7.207, 7.097, 18.312], [7.476, 2.0, 16.553], [4.716, 0.143, 18.599], [5.859, 8.889, 20.294], [5.819, 7.143, 22.252], [3.701, 3.638, 16.808], [2.266, 4.962, 17.27], [5.814, 3.646, 22.25], [1.86, 5.398, 21.882], [2.267, 2.173, 16.962], [0.607, 1.892, 20.294], [7.284, 5.081, 16.549], [8.64, 3.613, 17.112], [5.858, 5.393, 20.294], [1.634, 9.627, 16.359], [0.609, 5.392, 20.296], [-0.306, 3.643, 18.614], [9.954, 1.919, 16.648], [3.007, 0.149, 22.3], [8.58, 1.89, 20.486], [4.33, 8.831, 16.744], [0.569, 7.142, 22.257], [0.565, 0.148, 22.251], [7.194, 0.018, 18.137], [6.096, 5.38, 18.226], [4.674, 7.089, 18.646], [9.697, 0.142, 20.776], [6.196, 0.888, 11.247], [1.731, 4.605, 14.067], [4.482, 2.023, 12.329], [9.604, 8.81, 16.775], [4.488, 7.297, 14.171], [5.823, 5.545, 14.623], [1.073, 6.276, 11.305], [8.231, 6.602, 14.725], [7.747, 7.449, 10.028], [9.045, 10.401, 14.766], [5.434, 9.292, 14.545], [3.965, 3.884, 14.864], [4.016, 2.061, 14.251], [3.63, 0.292, 14.904], [1.388, 10.358, 14.106], [9.276, 3.865, 11.516]]}, "run_times": ["melt and quench of 2 cells with the learned potential PET-MAD, 64 runs (160 atoms): 1,933 to 5,438 s each on 4 vCPUs (AMD EPYC, Intel Xeon).", "r²SCAN relaxation, 127 runs (160 atoms): 93 to 488 s each on 16 vCPUs (AMD EPYC, Intel Xeon).", "HSE06 single point, 4 runs (160 atoms): 426 to 916 s each on 16 vCPUs (AMD EPYC, Intel Xeon)."]}